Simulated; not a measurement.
{"material": "GaN with Zn on 4.17% of the cation sites and Nb on 2.08% of the cation sites, stress-free", "series": ["GaN with 2 X on cation sites and 1 Nb on cation sites, in a cell of 48 formula units, stress-free: the element X changes", "GaN with 2 Zn on cation sites and 1 X on cation sites, in a cell of 48 formula units, stress-free: the element X changes", "GaN with 2n Zn on cation sites and n Nb on cation sites, in a cell of 48 formula units, stress-free: the number n changes"], "method": "Plane-wave PAW DFT in our DFT code, with static nuclei, in a neutral periodic cell of 48 formula units, Ga45Zn2NbN48. Structures were searched with the learned potential PET-MAD, which also proposed the steps, and relaxed on r²SCAN+rVV10's forces at the k-point (¼, ¼, ¼). Values in r²SCAN, PBEsol and LDA are each relaxed again in that functional, on its own lattice, and HSE06's are single points on the r²SCAN+rVV10 structures. Energies, gaps and charges are taken on four k-points that include Γ, after a search for lower electronic states, which also tries spin in the main method, and in the others if the gap is narrow. A gap is between the last filled and the first empty level there, a defect's included. The smooth cutoff is centred at 570 eV, or 510 eV in HSE06. The cell's size and c/a are free, and it keeps its hexagonal shape. The cations are in one fixed quasi-random arrangement. Coordinations are Hoppe's effective ones, with their weighted bond lengths. The dopants' and vacancies' sites aren't searched again in the reversed state, so it can differ in energy. Uniform reversal is a climbing elastic band on which the columns of atoms along c are held in step. The atoms are otherwise free. A barrier is its top over the starting state. That top wasn't tested for a second unstable direction, so a lower way may lie beside it. The polarisation is half the charge that a reversal moves along c, by Berry phases. Those phases, and the images' and the reversed state's energies, are at (¼, ¼, ¼). The steepest slope is the field along c at which the band's own path would run downhill throughout. Nothing is relaxed in a field, so it only estimates the intrinsic coercive field. Real films switch by nuclei and moving walls, at lower fields. The free path holds no atoms, and its barrier depends on the cell's size. It was searched with PET-MAD, on which its way between the saddles rests. The other methods have only the saddle that is highest in the main one.", "known_errors": ["The checks against measurements give mean differences, for r²SCAN+rVV10 unless another method is named. Our marks were set beforehand. A value's is in brackets, and changes between compositions or stresses have to be within 50% of their size, with 80% going the right way.", "The polarisation, against the remanent one of AlScN, AlBN, AlYN, AlGdN, GaScN and ZnMgO films: 7% off on 15 values (mark 10%); the changes are 37% off; 6 of 6 go the right way. This met our marks.", "The steepest slope of a uniform reversal's energy against its polarisation, in stress-free cells, against alloy films' coercive fields: 4.0 times as large on 9 values (mark 50%). This missed our marks. In clamped AlScN it's 6 times. Films switch by nuclei and moving walls.", "That slope's relative changes, against those of coercive fields: the changes are 39% off; 12 of 14 go the right way. This met our marks.", "Barriers have no measured values. Other dopants weren't checked, nor the effects of vacancies.", "VASP's r²SCAN+rVV10 differs by 1% on 6 barriers (of 228 meV per formula unit on average).", "In undoped crystals, on 24 barriers (of 409 meV per formula unit on average), the differences from the RPA are 3% for r²SCAN+rVV10, 4% for r²SCAN, 8% for PBEsol, 4% for LDA and 2% for HSE06.", "The free path is searched twice, the second time harder, and the lower sound one is kept. ", "Our DFT code warns that the Berry phases' mesh is coarse, but 2×2×4 k-points changed 7 polarisations by 0.2% at most.", "Another quasi-random arrangement of the dopants changed 12 uniform barriers by 4% on average, and 19 meV per formula unit at most."], "starting_state": {"r²SCAN+rVV10": {"a_A": 3.187, "c_A": 5.182, "c_over_a": 1.626, "mean_u": 0.3771, "least_and_most_buckling_of_a_column_A": [0.61, 0.66], "volume_per_cation_site_A3": 22.79, "by_element": {"Ga": {"coordination": 4.0, "bond_A": 1.944, "bader_charge_e": 1.67}, "Zn": {"coordination": 4.0, "bond_A": 2.019, "bader_charge_e": 1.12}, "Nb": {"coordination": 4.0, "bond_A": 1.949, "bader_charge_e": 2.38}, "N": {"coordination": 4.0, "bond_A": 1.947, "bader_charge_e": -1.66}}}, "gap_eV": {"r²SCAN+rVV10": 2.14, "HSE06": 3.05}}, "uniform_reversal": {"by the layered hexagonal structure": {"motion": "Each buckled layer flattens, and buckles the other way.", "barrier_meV_per_formula_unit": {"r²SCAN+rVV10": 442.1, "r²SCAN": 447.6, "PBEsol": 420.4, "LDA": 437.2, "HSE06": 442.2}, "polarisation_uC_per_cm2": {"r²SCAN+rVV10": 133.1, "r²SCAN": 132.4, "PBEsol": 132.7, "LDA": 135.5}, "steepest_slope_as_a_field_there_and_back_MV_per_cm": {"r²SCAN+rVV10": [36.7, 36.6], "r²SCAN": [35.2, 35.2], "PBEsol": [35.1, 35.1], "LDA": [36.7, 36.8]}, "reversed_state's_energy_meV_per_formula_unit": {"r²SCAN+rVV10": 0.7, "r²SCAN": 0.7, "PBEsol": 0.7, "LDA": 0.7}, "r²SCAN+rVV10": {"anions'_mean_travel_against_the_cations_A": 1.274, "effective_charge_of_an_anion_over_that_travel_e": -2.97, "images": {"charge_switched_uC_per_cm2": [0.0, 6.7, 18.1, 36.8, 63.5, 96.6, 133.2, 169.3, 202.2, 228.8, 247.7, 259.3, 266.2], "energy_meV_per_formula_unit": [0.0, 22.4, 81.6, 172.6, 290.1, 398.4, 442.5, 399.6, 292.7, 176.2, 84.1, 23.5, 0.7], "largest_force_left_eV_per_A": 0.06}}, "top": {"r²SCAN+rVV10": {"a_A": 3.308, "c_A": 4.719, "c_over_a": 1.427, "mean_u": 0.5, "least_and_most_buckling_of_a_column_A": [0.0, 0.0], "volume_per_cation_site_A3": 22.36, "by_element": {"Ga": {"coordination": 3.5, "bond_A": 1.936, "bader_charge_e": 1.7}, "Zn": {"coordination": 3.2, "bond_A": 1.979, "bader_charge_e": 1.14}, "Nb": {"coordination": 3.9, "bond_A": 1.965, "bader_charge_e": 2.4}, "N": {"coordination": 3.5, "bond_A": 1.939, "bader_charge_e": -1.7}}}, "gap_eV": {"r²SCAN+rVV10": 1.85, "HSE06": 2.67}}}}, "lowest_free_path_found": {"search": "PET-MAD relaxed 10 paths, towards 1 reversed state. The one that was kept, by its r²SCAN+rVV10 top, began as the route by the layered hexagonal structure, taken by single columns. It has 18 high summits in PET-MAD, of which r²SCAN+rVV10 refined 1.", "barrier_meV_per_formula_unit": {"r²SCAN+rVV10": 116.6, "r²SCAN": 110.3, "PBEsol": 109.2, "LDA": 117.1, "HSE06": 106.6}, "r²SCAN+rVV10": {"barrier_eV_per_cell": 5.6, "barrier_over_the_lowest_uniform_one": 0.26, "columns_at_the_top": {"under a fifth of the way": 10, "on their way": 1, "over four fifths of the way": 13}}, "top": {"r²SCAN+rVV10": {"a_A": 3.2, "c_A": 5.269, "c_over_a": 1.647, "mean_u": 0.515, "least_and_most_buckling_of_a_column_A": [-0.69, 0.7], "volume_per_cation_site_A3": 23.36, "by_element": {"Ga": {"coordination": 3.9, "bond_A": 1.94, "bader_charge_e": 1.67}, "Zn": {"coordination": 4.0, "bond_A": 2.018, "bader_charge_e": 1.12}, "Nb": {"coordination": 4.0, "bond_A": 1.947, "bader_charge_e": 2.38}, "N": {"coordination": 3.9, "bond_A": 1.944, "bader_charge_e": -1.66}}}, "gap_eV": {"r²SCAN+rVV10": 2.05, "HSE06": 2.93}}}, "changes": {"from": "GaN, stress-free", "the barrier to uniform reversal by the layered hexagonal structure, in meV per formula unit": {"r²SCAN+rVV10": -48.1, "r²SCAN": -47.8, "PBEsol": -47.7, "LDA": -49.8, "HSE06": -47.5, "methods_agree_on_the_sign": "yes"}, "the barrier on the lowest free path found, in meV per formula unit": {"r²SCAN+rVV10": -9.6, "r²SCAN": -9.7, "PBEsol": -9.3, "LDA": -9.5, "HSE06": -9.8, "methods_agree_on_the_sign": "yes"}, "the polarisation that reverses by the layered hexagonal structure, in μC/cm²": {"r²SCAN+rVV10": -1.1, "r²SCAN": -1.1, "PBEsol": -1.0, "LDA": -1.1, "methods_agree_on_the_sign": "yes"}}, "r²SCAN+rVV10_structure_at_the_top_by_the_layered_hexagonal_structure": {"cell_A": [[9.923, 0.0, 0.0], [0.0, 11.459, 0.0], [0.0, 0.0, 9.438]], "fractional_positions": {"Ga": "0.0022 0.0001 0.9704; 0.1686 0.2495 0.9690; 0.0012 0.1676 0.2188; 0.1679 0.4165 0.2186; 0.0001 0.0008 0.4682; 0.1666 0.2516 0.4697; 0.0006 0.1675 0.7199; 0.1663 0.4161 0.7200; 0.0000 0.4992 0.9711; 0.1668 0.7524 0.9697; 0.0034 0.6657 0.2186; 0.1680 0.9180 0.2269; 0.9992 0.4991 0.4674; 0.1658 0.7499 0.4689; 0.0029 0.6648 0.7199; 0.1672 0.9179 0.7117; 0.3327 0.0007 0.9698; 0.4985 0.2497 0.9624; 0.3339 0.1662 0.2269; 0.4971 0.4133 0.2189; 0.5006 0.2516 0.4761; 0.3329 0.1646 0.7118; 0.3345 0.4994 0.9639; 0.4979 0.7524 0.9560; 0.3297 0.6647 0.2191; 0.4969 0.9197 0.2270; 0.3344 0.4992 0.4746; 0.4991 0.7499 0.4823; 0.3296 0.6660 0.7192; 0.4987 0.9205 0.7117; 0.6652 0.9991 0.9717; 0.8328 0.2485 0.9702; 0.6646 0.1667 0.2187; 0.8344 0.4141 0.2179; 0.6676 0.9998 0.4669; 0.8329 0.2488 0.4683; 0.6668 0.1655 0.7198; 0.8369 0.4149 0.7205; 0.6646 0.4971 0.9490; 0.8355 0.7515 0.9570; 0.8352 0.9201 0.2189; 0.6656 0.4972 0.4894; 0.8355 0.7513 0.4816; 0.6679 0.6682 0.7196; 0.8342 0.9205 0.7196", "Zn": "0.3328 0.0011 0.4690; 0.4966 0.4142 0.7194", "Nb": "0.6668 0.6657 0.2186", "N": "0.0010 0.0013 0.2198; 0.1669 0.2505 0.2202; 0.9997 0.1673 0.4691; 0.1657 0.4185 0.4691; 0.0000 0.0010 0.7189; 0.1663 0.2502 0.7186; 0.0003 0.1669 0.9695; 0.1665 0.4168 0.9695; 0.9995 0.4997 0.2178; 0.1666 0.7505 0.2203; 0.9983 0.6656 0.4681; 0.1622 0.9144 0.4691; 0.9999 0.4998 0.7208; 0.1654 0.7509 0.7182; 0.9997 0.6668 0.9704; 0.1651 0.9161 0.9697; 0.3324 0.0005 0.2053; 0.4999 0.2475 0.2200; 0.3331 0.1718 0.4709; 0.5020 0.4185 0.4532; 0.3328 0.9986 0.7337; 0.5007 0.2452 0.7184; 0.3332 0.1681 0.9681; 0.5014 0.4170 0.9849; 0.3320 0.5007 0.2186; 0.4979 0.7493 0.2198; 0.3338 0.6670 0.4692; 0.5044 0.9134 0.4668; 0.3291 0.5021 0.7199; 0.5011 0.7496 0.7181; 0.3338 0.6677 0.9692; 0.5012 0.9152 0.9721; 0.6668 0.9992 0.2198; 0.8329 0.2487 0.2181; 0.6672 0.1661 0.4697; 0.8319 0.4162 0.4667; 0.6674 0.9987 0.7189; 0.8333 0.2500 0.7204; 0.6664 0.1657 0.9689; 0.8317 0.4166 0.9719; 0.6682 0.5002 0.2186; 0.8356 0.7507 0.2186; 0.6681 0.6656 0.4597; 0.8339 0.9157 0.4666; 0.6718 0.5035 0.7197; 0.8340 0.7511 0.7199; 0.6667 0.6666 0.9783; 0.8338 0.9165 0.9720"}}, "run_times": ["one route's r²SCAN+rVV10 relaxations and elastic bands in our DFT code, with starts and steps from PET-MAD (96 atoms): 1,125 s on 8 vCPUs (Intel Xeon).", "a search for paths with PET-MAD, and its r²SCAN+rVV10 saddles in our DFT code, 2 runs (96 atoms): 2,856 to 3,426 s each on 16 vCPUs (Intel Xeon).", "r²SCAN+rVV10 single points in our DFT code, with a search for lower electronic states and Bader charges (96 atoms): 3,246 s on 8 vCPUs (Intel Xeon).", "the phases, bands and saddle relaxed again in r²SCAN, in our DFT code, with steps from PET-MAD (96 atoms): 875 s on 8 vCPUs (Intel Xeon).", "r²SCAN single points in our DFT code, with a search for lower electronic states (96 atoms): 433 s on 8 vCPUs (Intel Xeon).", "the phases, bands and saddle relaxed again in PBEsol, in our DFT code, with steps from PET-MAD (96 atoms): 547 s on 8 vCPUs (Intel Xeon).", "PBEsol single points in our DFT code, with a search for lower electronic states (96 atoms): 448 s on 8 vCPUs (Intel Xeon).", "the phases, bands and saddle relaxed again in LDA, in our DFT code, with steps from PET-MAD (96 atoms): 636 s on 8 vCPUs (Intel Xeon).", "LDA single points in our DFT code, with a search for lower electronic states (96 atoms): 379 s on 8 vCPUs (Intel Xeon).", "HSE06 single points in our DFT code, with a search for lower electronic states (96 atoms): 3,801 s on 16 vCPUs (Intel Xeon).", "r²SCAN+rVV10 single points in our DFT code, with a search for lower electronic states and Berry phases (96 atoms): 1,306 s on 8 vCPUs (Intel Xeon).", "r²SCAN single points in our DFT code, with a search for lower electronic states and Berry phases (96 atoms): 434 s on 8 vCPUs (Intel Xeon).", "PBEsol single points in our DFT code, with a search for lower electronic states and Berry phases (96 atoms): 229 s on 8 vCPUs (Intel Xeon).", "LDA single points in our DFT code, with a search for lower electronic states and Berry phases (96 atoms): 291 s on 8 vCPUs (Intel Xeon)."]}